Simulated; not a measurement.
{"title": "HCl breaking the last Si–Ge back bond of (*Ge)SiI₃, on Ge(111), with one H on each top Ge atom", "sort": "cleavage of the last back bond", "process": "chemical etching, by neutral molecules or atoms in a vacuum, with no ions, light or solvent", "equation": "(*Ge)SiI₃ + HCl(g) → *GeH + SiI₃Cl(g)", "notation": "A star marks an atom that is bound to the rest of the solid, a dot a dangling bond, and (g) one molecule or atom in the gas.", "surface": "Ge(111), with one H on each top Ge atom. In place of one H, a further Si atom with I, I and I was bound to the surface.", "molecules": ["HCl, hydrogen chloride"], "series": [{"series": "A molecule breaks one of a surface atom's bonds (the proton's relay: none; the surface: Ge(111), with one H on each top Ge atom; the site: 1; the bond: to *Ge (a back bond); the atom's end groups: I₃; the atom's bonds to the solid: 1; the added atom: Si)", "what_changes": "the etchant", "here": "HCl"}, {"series": "A molecule breaks one of a surface atom's bonds (the etchant: HCl; the proton's relay: none; the surface: Ge(111), with one H on each top Ge atom; the site: 1; the bond: to *Ge (a back bond); the atom's bonds to the solid: 1; the added atom: Si)", "what_changes": "the atom's end groups", "here": "I₃"}], "method": {"slab": "The slab was cut from the bulk crystal, with 3 bilayers and an H-capped back. The lowest bilayer and its H are held. For this record DFT relaxed all but the 27 held atoms of the slab's 75 (Ge₅₄SiH₁₇I₃), in a periodic cell of 12.00 by 12.00 Å at 120° (1.25 nm²) that is 30 Å high. The cell's sides and the held atoms' places were set beforehand, with our DFT code, another plane-wave PAW code.", "dft": "Plane-wave PAW DFT in VASP 6.6.1, with a cutoff of 500 eV, a 2×2 mesh of k-points shifted from Γ by 0.5 and 0.5 of a step, Gaussian smearing of 0.01 eV and a dipole correction. Each gas is one molecule in a box, at the same cutoff. The PAW datasets are VASP's Cl_h, Ge_GW, Ge_d, H_GW, I and Si, whose projectors are applied in real space on slabs. Of an element's two, the one with the d shell as valence is for its atoms in the bonds that the search named, those that leave, those bound to N, O or F before the step, and a gas's. Structures were converged on r²SCAN+rVV10's own forces, to 0.045 eV/Å unless a doubt says otherwise, by our optimiser, in which a learned potential only chooses the next point. Each energy is then a single point from a fresh start, with its total moment held at a whole number. Where a closed shell on a slab had orbitals that polarise easily, or a narrow gap, a start with opposed moments was tried too, and a triplet if that won, if the gap was narrow or, in r²SCAN+rVV10, if one atom had filled and empty levels close together. A molecule with a small gap was tried at other total moments. Other methods began from r²SCAN+rVV10's moments, and on a slab kept an open shell's total. The lowest state is given, and that search can miss a lower one. The values in HSE06-D3(BJ), rev-vdW-DF2 and RPBE are such single points on r²SCAN+rVV10's structures, and not those methods' own minima or saddles. RPBE has no dispersion term, so can put a state that dispersion binds, as it does a large adsorbed molecule, far too high. Short launches in RPBE start each run, seed its spins, and print the charges of r²SCAN+rVV10's orbitals, which they then hold still. Their energies and forces, of which VASP can warn, aren't used. HSE06's exact exchange is on VASP's coarser grid (PRECFOCK = Fast), which by an estimate puts about 1% of such cases off by 0.02 to 0.05 eV, or over 10% of a small value.", "search": "Paths were searched with the potential PET-MAD (PET-MAD-S 1.6, learned from r²SCAN without spin), with D3(BJ) added. From 1 choice of reacting atoms it relaxed 97 poses with the bonds half made, tried to climb from 3 of them to saddles, and drove the bonds from 26 other starts, and found 3 paths, repeats included. 3 of the lowest paths were then tried in DFT. The record gives one that runs downhill from the gas if there is one, and otherwise the lowest, preferring those without side reactions. Each saddle has a negative curvature in DFT, and was followed down on both sides. A lower path, or another reaction altogether, may exist. Any barrier between the gas and the path's start wasn't searched for in DFT. Beside those counts, a second search from 23 new starts, with another learned potential, offered DFT two further paths. The lowest product was also sought by a second search, from new starts.", "clusters": "A value “on a cluster” is the slab's in HSE06-D3(BJ), plus the named method's less HSE06-D3(BJ)'s on H10ClGe4I3Si, which is cut from each structure around the reacting atoms, with H on its 9 cut bonds. A gas is its own cluster. Those runs are PySCF's, all-electron and scalar-relativistic (X2C), with density fitting and no counterpoise correction. The functionals are in x2c-TZVPPall with added diffuse functions, and the VV10 and rVV10 terms are evaluated on densities that were converged without them. Whatever the cluster leaves out, such as most of a molecule's binding by dispersion, stays the hybrid's. As a test of the cut, the change from r²SCAN+rVV10 to HSE06-D3(BJ) in the barrier differs by 0.08 eV between cluster and slab, or 4% of that value. In six steps of deposition, ωB97M-V's values on a cluster lay a mean 0.07 eV (6%) from its values on the whole slab in our DFT code, mostly binding more, and 0.19 eV (25%) for one adsorption.", "zero_point_terms": "They are harmonic, from the vibrations of 10 atoms at and around the reacting bonds, with all the others held. DFT's are from central differences of 0.03 Å, which soften the turning of an X–H, so that a free H₂'s or HF's reads up to about 200i cm⁻¹. "}, "known_errors": ["Where 17 saddles from the same search were set against experiments, mostly for small molecules on silicon and metals, r²SCAN+rVV10's energy from the gas was off by 0.38 eV on average (70% of their mean size), and too low in 16. Against seven measured activation energies of eliminations from silanes, halodisilanes and germanes in the gas, r²SCAN+rVV10 with zero-point terms was off by 0.18 eV on average (8%), and missed our mark on the changes between like reactions (0.28 eV off, or about 100% of their mean size). On those molecules ωB97M-V (7%) and CCSD(T) (5%) met our marks. The highest step of one atom's removal didn't predict the measured activation energies of eight whole etches of Si and SiO₂, and missed our mark. Three of those, all by halogens or their atoms, had a stage for which no path to a stable product was found, and the other five were off by 0.8 eV on average (about 80%). These checks, and any counts of repeated searches, are from calculations in our DFT code, another code. The quickest 26 of 28 steps that were searched afresh in both codes had the same sort of outcome, though in one a search found only a part of the path. Their r²SCAN+rVV10 barriers and other energies differed by a mean 0.018 eV (under 2%), and by at most 0.05 eV but for two reaction energies (0.13 and 0.28 eV), whose searches probably found different products. The other 2 weren't compared.", "In a random 44 steps with a whole barrier, a harder search from another seed moved that by a mean 0.04 eV (3%), and lowered no highest saddle by over 0.05 eV, but in two it found only a barrier 0.3 or 0.5 eV (5 or 48%) higher. Of eight with a partial or stray path, it lowered one by 1.05 eV (75% of those barriers' mean). Of 11 with no barrier, it gave a saddle in one. ", "Energies are electronic ones, extrapolated to no smearing, with no zero-point, thermal or entropy terms and no spin–orbit coupling. They hold for this slab and coverage, and the slab's size wasn't varied for this case."], "reacting_bonds": {"mechanism_searched": "The reacting Si atom gains Cl, and the Ge atom from which it parts gains H.", "site_and_mechanism": "directly", "bonds_to_form": ["Si72–Cl76", "Ge46–H77"], "bonds_to_break": ["Cl76–H77", "Si72–Ge46"]}, "outcome": "One saddle was found on the path.", "values": [{"quantity": "barrier", "definition": "The energy of the saddle less that of the adsorbed complex. The path itself starts 0.04 eV above the latter, and no barrier between those two was calculated.", "eV": {"r²SCAN+rVV10": 2.01, "HSE06-D3(BJ)": 2.24, "rev-vdW-DF2": 1.83, "RPBE": 1.97, "ωB97M-V on a cluster": 2.38}, "agreement": "The slab's 3 methods with dispersion span 0.41 eV, or 20% of r²SCAN+rVV10's value.", "zero_point_term_to_add_eV": {"r²SCAN+rVV10": -0.08}}, {"quantity": "saddle's energy from the gas", "definition": "The energy of the saddle less that of the reactants apart. It's negative where the saddle lies below the gas's level.", "eV": {"r²SCAN+rVV10": 1.78, "HSE06-D3(BJ)": 1.96, "rev-vdW-DF2": 1.59, "RPBE": 2.02, "ωB97M-V on a cluster": 2.15}, "agreement": "The slab's 3 methods with dispersion agree on the sign, and span 0.37 eV, or 21% of r²SCAN+rVV10's value. RPBE, without dispersion, has the same sign as r²SCAN+rVV10.", "zero_point_term_to_add_eV": {"r²SCAN+rVV10": -0.05}}, {"quantity": "reverse barrier", "definition": "The energy of the saddle less that of the path's end.", "eV": {"r²SCAN+rVV10": 2.35, "HSE06-D3(BJ)": 2.28, "rev-vdW-DF2": 2.03, "RPBE": 2.73, "ωB97M-V on a cluster": 2.62}, "agreement": "The slab's 3 methods with dispersion span 0.32 eV, or 14% of r²SCAN+rVV10's value.", "zero_point_term_to_add_eV": {"r²SCAN+rVV10": -0.1}}, {"quantity": "largest rise", "definition": "Each method's own largest rise from one state to a later one, between the reactants and the products, among the states that it calculated. In r²SCAN+rVV10 it's from the adsorbed complex to the saddle.", "eV": {"r²SCAN+rVV10": 2.01, "HSE06-D3(BJ)": 2.24, "rev-vdW-DF2": 1.83, "RPBE": 2.02, "ωB97M-V on a cluster": 2.38}, "agreement": "The slab's 3 methods with dispersion span 0.41 eV, or 20% of r²SCAN+rVV10's value.", "zero_point_term_to_add_eV": {"r²SCAN+rVV10": -0.08}}, {"quantity": "adsorption energy", "definition": "The energy of the adsorbed complex less that of the reactants apart. It's negative where the gas binds, before it reacts. Only places near the reacting sites were searched.", "eV": {"r²SCAN+rVV10": -0.23, "HSE06-D3(BJ)": -0.27, "rev-vdW-DF2": -0.24, "RPBE": 0.06, "ωB97M-V on a cluster": -0.23}, "agreement": "The slab's 3 methods with dispersion agree on the sign, and span 0.04 eV, or 17% of r²SCAN+rVV10's value. RPBE, without dispersion, has the opposite sign to r²SCAN+rVV10.", "zero_point_term_to_add_eV": {"r²SCAN+rVV10": 0.03}}, {"quantity": "reaction energy", "definition": "The energy of the products apart less that of the reactants apart. It's negative where the step releases energy. The surface after was relaxed from this path's end, and may not be in its lowest form.", "eV": {"r²SCAN+rVV10": -0.21, "HSE06-D3(BJ)": 0.28, "rev-vdW-DF2": -0.04, "RPBE": -0.91, "ωB97M-V on a cluster": 0.07}, "agreement": "The slab's 3 methods with dispersion disagree on the sign, and span 0.49 eV, or 233% of r²SCAN+rVV10's value. RPBE, without dispersion, has the same sign as r²SCAN+rVV10. ωB97M-V on a cluster has the opposite sign to r²SCAN+rVV10.", "zero_point_term_to_add_eV": {"r²SCAN+rVV10": 0.04}}, {"quantity": "reaction energy before anything leaves", "definition": "The energy of the path's end less that of the reactants apart.", "eV": {"r²SCAN+rVV10": -0.57, "HSE06-D3(BJ)": -0.32, "rev-vdW-DF2": -0.44, "RPBE": -0.7, "ωB97M-V on a cluster": -0.48}, "agreement": "The slab's 3 methods with dispersion agree on the sign, and span 0.25 eV, or 44% of r²SCAN+rVV10's value. RPBE, without dispersion, has the same sign as r²SCAN+rVV10.", "zero_point_term_to_add_eV": {"r²SCAN+rVV10": 0.05}}, {"quantity": "desorption energy of what leaves", "definition": "The energy of the products apart less that of the path's end. It includes the surface's relaxation afterwards, and no barrier to it was searched for.", "eV": {"r²SCAN+rVV10": 0.36, "HSE06-D3(BJ)": 0.61, "rev-vdW-DF2": 0.4, "RPBE": -0.21, "ωB97M-V on a cluster": 0.54}, "agreement": "The slab's 3 methods with dispersion agree on the sign, and span 0.25 eV, or 69% of r²SCAN+rVV10's value. RPBE, without dispersion, has the opposite sign to r²SCAN+rVV10.", "zero_point_term_to_add_eV": {"r²SCAN+rVV10": 0.0}}], "rate_constants": {"about": "log₁₀ of rates in s⁻¹ over one saddle at one site, by harmonic transition-state theory. Each takes its method's energies, and r²SCAN+rVV10's quantum vibrations of the atoms that the zero-point terms cover, with those under 50 cm⁻¹ raised to that. The spread is that of the methods with dispersion. It isn't the whole error, since tunnelling, other paths, anharmonic motion and the other atoms' entropy are left out. None is given where a barrier is too low for the theory, or from a molecule that the method binds by under 3kT. They haven't been checked against measurements, and aren't rates of growth or etching.", "tables": [{"of": "From the gas over the saddle. It's for a free site and an ideal gas at 1 Torr, and holds while adsorbed molecules mostly desorb again. None is given where they would mostly fill the site.", "rates": [{"celsius": 25, "log10_per_second": {"r²SCAN+rVV10": -26.5, "HSE06-D3(BJ)": -29.5, "rev-vdW-DF2": -23.3, "RPBE": -30.6, "ωB97M-V on a cluster": -32.7}, "spread_in_decades": 9.4}, {"celsius": 250, "log10_per_second": {"r²SCAN+rVV10": -13.8, "HSE06-D3(BJ)": -15.6, "rev-vdW-DF2": -12.0, "RPBE": -16.2, "ωB97M-V on a cluster": -17.3}, "spread_in_decades": 5.3}, {"celsius": 600, "log10_per_second": {"r²SCAN+rVV10": -6.9, "HSE06-D3(BJ)": -8.0, "rev-vdW-DF2": -5.8, "RPBE": -8.3, "ωB97M-V on a cluster": -9.0}, "spread_in_decades": 3.2}]}, {"of": "From the adsorbed complex over the saddle. The molecule can desorb instead, so this doesn't rank gases by how readily they react.", "rates": [{"celsius": 25, "log10_per_second": {"r²SCAN+rVV10": -20.9, "HSE06-D3(BJ)": -24.7, "rev-vdW-DF2": -17.9, "RPBE": null, "ωB97M-V on a cluster": -27.1}, "spread_in_decades": 9.2}, {"celsius": 250, "log10_per_second": {"r²SCAN+rVV10": -6.9, "HSE06-D3(BJ)": -9.1, "rev-vdW-DF2": -5.2, "RPBE": null, "ωB97M-V on a cluster": -10.4}, "spread_in_decades": 5.2}, {"celsius": 600, "log10_per_second": {"r²SCAN+rVV10": null, "HSE06-D3(BJ)": -0.7, "rev-vdW-DF2": null, "RPBE": null, "ωB97M-V on a cluster": null}}]}, {"of": "Backwards from the path's end over the saddle. The molecule can desorb instead, so this doesn't rank gases by how readily they react.", "rates": [{"celsius": 25, "log10_per_second": {"r²SCAN+rVV10": -25.1, "HSE06-D3(BJ)": -24.0, "rev-vdW-DF2": -19.7, "RPBE": null, "ωB97M-V on a cluster": -29.7}, "spread_in_decades": 10.0}, {"celsius": 250, "log10_per_second": {"r²SCAN+rVV10": -8.5, "HSE06-D3(BJ)": -7.8, "rev-vdW-DF2": -5.4, "RPBE": null, "ωB97M-V on a cluster": -11.1}, "spread_in_decades": 5.7}, {"celsius": 600, "log10_per_second": {"r²SCAN+rVV10": 0.4, "HSE06-D3(BJ)": 0.8, "rev-vdW-DF2": 2.3, "RPBE": null, "ωB97M-V on a cluster": -1.2}, "spread_in_decades": 3.5}]}]}, "notes": ["A separate search over sites and conformers found no product of this equation alone that lies more than 0.05 eV below this path's."], "states": {"about": "All of these are r²SCAN+rVV10's, unless a key names another method. An atom's number is its place in the cell, and a bonded neighbour is any atom within about 1.3 times the sum of the covalent radii, which at a saddle can be a mere contact. Energies count from the surface before the step, with any arriving gas far away. An imaginary wavenumber is from DFT's curvature along a direction that the optimiser's model gave, so its size is roughly a lower limit. Stiff vibrations are the harmonic ones above 1300 cm⁻¹, of the atoms around the reacting bonds alone. A slab's gap and edges are those of the whole thin slab at its k-points, surface states and underside included, so they aren't the material's own. Those points omit Γ, so they can overstate even the slab's gap, and serve only to compare states. Where a molecule has no bound empty level, its LUMO is a state of its box. The dipole is the whole cell's, and is positive where its positive end is on top. Bader's charges are left out where their basins were doubtful, and on a slab with covalent bonds between like atoms, where their signs can mislead. Hirshfeld's are on another scale, and are usually several times smaller. ", "in_order": [{"state": "the surface before the step", "is": "a minimum", "lengths_Å": {"Si72–Ge46": 2.42}, "bonded_neighbours_Å": {"Ge46": "Si72 2.42, Ge39 2.46, Ge40 2.46, Ge37 2.46", "Si72": "Ge46 2.42, I74 2.46, I75 2.46, I73 2.46"}, "hirshfeld_charges_e": {"Ge46": -0.01, "Si72": 0.14}, "gap_eV": {"r²SCAN+rVV10": 1.49, "HSE06-D3(BJ)": 1.82}, "band_edges_from_the_vacuum_eV": {"r²SCAN+rVV10": {"highest_filled": -4.91, "lowest_empty": -3.42}, "HSE06-D3(BJ)": {"highest_filled": -5.1, "lowest_empty": -3.28}}, "dipole_e_Å": -0.15}, {"state": "the arriving gas", "is": "a molecule of HCl", "lengths_Å": {"Cl76–H77": 1.28}, "stiff_vibrations_per_cm": [2979], "bonded_neighbours_Å": {"Cl76": "H77 1.28", "H77": "Cl76 1.28"}, "hirshfeld_charges_e": {"Cl76": -0.11, "H77": 0.11}, "homo_lumo_gap_eV": {"r²SCAN+rVV10": 7.79, "HSE06-D3(BJ)": 8.3}}, {"state": "the adsorbed complex", "is": "a minimum off the path, the lowest that was found with the gas whole, which may lie at another site", "energy_eV": -0.23, "lengths_Å": {"Cl76–H77": 1.29, "H77–I73": 2.74, "Cl76–I73": 4.02}, "stiff_vibrations_per_cm": [2777], "bonded_neighbours_Å": {"I73": "Si72 2.48", "Cl76": "H77 1.29", "H77": "Cl76 1.29"}, "hirshfeld_charges_e": {"I73": 0.02, "Cl76": -0.09, "H77": 0.06}, "gap_eV": {"r²SCAN+rVV10": 1.49, "HSE06-D3(BJ)": 1.82}, "dipole_e_Å": -0.19}, {"state": "the path's start", "is": "a minimum", "energy_eV": -0.18, "lengths_Å": {"Si72–Cl76": 4.88, "Ge46–H77": 5.08, "Cl76–H77": 1.29, "Si72–Ge46": 2.44}}, {"state": "the saddle", "is": "a saddle", "energy_eV": 1.78, "lengths_Å": {"Si72–Cl76": 2.95, "Ge46–H77": 1.94, "Cl76–H77": 1.82, "Si72–Ge46": 3.12}, "angles_deg": {"H77–Cl76–Si72": 31, "Ge46–Si72–Cl76": 67, "Cl76–H77–Ge46": 126, "Si72–Ge46–H77": 28}, "imaginary_wavenumber_per_cm": 766, "bonded_neighbours_Å": {"Ge46": "H77 1.94, Ge39 2.45, Ge40 2.46, Ge37 2.46", "Si72": "H77 1.68, I74 2.44, I73 2.44, I75 2.47", "Cl76": "none", "H77": "Si72 1.68, Ge46 1.94"}, "hirshfeld_charges_e": {"Ge46": 0.09, "Si72": 0.19, "Cl76": -0.21, "H77": -0.04}, "gap_eV": {"r²SCAN+rVV10": 0.65, "HSE06-D3(BJ)": 0.99}, "dipole_e_Å": -0.32}, {"state": "the path's end", "is": "a minimum", "energy_eV": -0.57, "lengths_Å": {"Si72–Cl76": 2.04, "Ge46–H77": 1.54, "Cl76–H77": 3.16, "Si72–Ge46": 4.77}, "stiff_vibrations_per_cm": [2078], "bonded_neighbours_Å": {"Ge46": "H77 1.54, Ge40 2.43, Ge37 2.44, Ge39 2.44", "Si72": "Cl76 2.04, I73 2.43, I75 2.43, I74 2.43", "Cl76": "Si72 2.04", "H77": "Ge46 1.54"}, "hirshfeld_charges_e": {"Ge46": 0.04, "Si72": 0.22, "Cl76": -0.07, "H77": -0.08}, "gap_eV": {"r²SCAN+rVV10": 1.48, "HSE06-D3(BJ)": 1.82}, "dipole_e_Å": 0.05}, {"state": "the surface after the step", "is": "a minimum", "lengths_Å": {"Ge46–H77": 1.54}, "stiff_vibrations_per_cm": [2039], "bonded_neighbours_Å": {"Ge46": "H77 1.54, Ge39 2.44, Ge40 2.44, Ge37 2.44", "H77": "Ge46 1.54"}, "hirshfeld_charges_e": {"Ge46": 0.05, "H77": -0.06}, "gap_eV": {"r²SCAN+rVV10": 1.49, "HSE06-D3(BJ)": 1.82}, "band_edges_from_the_vacuum_eV": {"r²SCAN+rVV10": {"highest_filled": -4.69, "lowest_empty": -3.2}, "HSE06-D3(BJ)": {"highest_filled": -4.86, "lowest_empty": -3.04}}, "dipole_e_Å": 0.0}, {"state": "the leaving gas", "is": "a molecule of SiI₃Cl", "lengths_Å": {"Si72–Cl76": 2.04}, "bonded_neighbours_Å": {"Si72": "Cl76 2.04, I73 2.43, I74 2.43, I75 2.43", "Cl76": "Si72 2.04"}, "hirshfeld_charges_e": {"Si72": 0.21, "Cl76": -0.09}, "homo_lumo_gap_eV": {"r²SCAN+rVV10": 3.94, "HSE06-D3(BJ)": 4.58}}]}, "structures": {"about": "Positions in Å of the reacting groups and the atoms that hold them, with the vacuum along +z. The minima and saddles are r²SCAN+rVV10's. The slab is periodic in its plane, so two bonded atoms may be printed a cell apart.", "the path's start": "Ge37 2.00 8.10 14.12; Ge39 4.00 4.61 14.13; Ge40 6.02 8.10 14.12; Ge46 4.01 6.94 14.94; Si72 4.03 6.93 17.39; I73 5.99 8.05 18.36; I74 2.07 8.09 18.38; I75 3.98 4.67 18.36; Cl76 3.90 11.68 18.50; H77 3.42 10.48 18.53", "the saddle": "Ge37 1.98 8.10 14.16; Ge39 4.00 4.54 14.16; Ge40 6.02 8.10 14.16; Ge46 4.00 6.89 14.87; Si72 4.01 6.52 17.97; I73 6.09 7.18 19.05; I74 1.93 7.17 19.06; I75 4.01 4.06 18.18; Cl76 4.00 9.35 17.13; H77 4.01 7.59 16.67", "the path's end": "Ge37 1.99 8.08 14.06; Ge39 4.00 4.62 14.07; Ge40 6.00 8.09 14.06; Ge46 4.00 6.93 14.83; Si72 4.23 7.27 19.59; I73 4.48 7.55 21.99; I74 1.90 7.56 18.95; I75 5.02 5.07 18.90; Cl76 5.35 8.68 18.64; H77 4.00 6.94 16.37"}, "run_times": ["relaxations with the learned potential PET-MAD and D3(BJ) (75 atoms): 39 s on 8 vCPUs (AMD EPYC).", "search for the step's paths with the learned potential PET-MAD and D3(BJ) (77 atoms): 2,989 s on 16 vCPUs (AMD EPYC).", "starts for a second search with the learned potential PET-MAD and D3(BJ) (77 atoms): 186 s on 8 vCPUs (AMD EPYC).", "searches for saddles and their ends with a learned potential, and not DFT (77 atoms): 63 s on one shared H100.", "single points on a second search's paths with the learned potential PET-MAD and D3(BJ) (77 atoms): 85 s on 4 vCPUs (AMD EPYC).", "search for the lowest product with the learned potential PET-MAD and D3(BJ) (77 atoms): 92 s on 16 vCPUs (AMD EPYC).", "first guesses at the step's saddles with the learned potential PET-MAD and D3(BJ) (77 atoms): 134 s on 16 vCPUs (Intel Xeon).", "relaxations with a learned potential, and not DFT (72 atoms): 14 s on one shared H100.", "checks of the proposed structures with the learned potential PET-MAD and D3(BJ) (77 atoms): 22 s on 8 vCPUs (AMD EPYC).", "single points of a molecule or a capped cluster in HSE06-D3(BJ), ωB97M-V, r²SCAN+rVV10, in a triple-zeta basis, in PySCF, 4 runs (17 to 19 atoms): 208 to 397 s each on 16 vCPUs (AMD EPYC, Intel Xeon).", "single points of a molecule or a capped cluster in HSE06-D3(BJ), ωB97M-V, r²SCAN+rVV10, in a triple-zeta basis, in PySCF, 3 runs (2 to 14 atoms): 6 to 74 s each on 8 vCPUs (AMD EPYC, Intel Xeon)."]}